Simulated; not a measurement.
{"title": "On β-ZrF₄(100) with one added ZrF₄ unit, one Zr atom takes 2 NH₂ in exchange for the surface's halide", "sort": "ligand exchange", "process": "A model of a step in thermal atomic layer etching. Materials and reagents are varied systematically, so this pair needn't be a known or workable etch.", "surface": "β-ZrF₄(100) with one added ZrF₄ unit. The reacting atom is the added Zr. As prepared it has 6 F as neighbours, of which 2 F are terminal. But the starting surface here is a rebuilt form that a search found, 0.06 eV below the prepared one in r²SCAN+rVV10, in which the Zr atom has 6 F as neighbours.", "notation": "Each energy is that of its equation's right side less the left, so it's negative where energy is released. What isn't in square brackets is a gas.", "series": [{"series": "On fluorides and fluorinated surfaces, a metal atom takes 2 NH₂ in exchange for the surface's halide", "what_changes": "the surface", "here": "β-ZrF₄(100) with one added ZrF₄ unit"}, {"series": "On β-ZrF₄(100) with one added ZrF₄ unit, one Zr atom takes 2 of an anionic ligand in exchange for the surface's halide", "what_changes": "the ligand", "here": "NH₂"}, {"series": "On β-ZrF₄(100) with one added ZrF₄ unit, one Zr atom takes one NH₂ after another", "what_changes": "their number", "here": 2}], "method": {"slab": "The slab was cut from the crystal, at r²SCAN+rVV10's lattice, as a stoichiometric and nonpolar one whose ending the learned potential PET-MAD chose. Both its sides were relaxed in r²SCAN+rVV10 before its lowest atoms were held. One formula unit was then put on top, in the lowest place that the potential found, as a model of a rough surface. A search with that potential then led to a lower form of its top, which DFT confirmed and relaxed. For this record DFT relaxed all but the 54 held atoms of the slab's 165 (Zr₃₃F₁₃₂), in a periodic cell of 12.59 by 12.59 Å at 75° (1.54 nm²) that is 35 Å high.", "dft": "Plane-wave PAW DFT in our DFT code, with a cutoff of 570 eV (around which the plane waves fade out), the Γ point alone, Gaussian smearing of 0.02 eV and a dipole correction. Each gas is one molecule in a box, at the same cutoff. Structures were converged on r²SCAN+rVV10's own forces, to 0.03 eV/Å unless a doubt says otherwise, by our optimiser, in which a learned potential only chooses the next point. Each energy is then a single point with a search for lower electronic states, magnetic ones included. The values in HSE06-D3(BJ), rev-vdW-DF2, RPBE and ωB97M-V are such single points on r²SCAN+rVV10's structures, and not those methods' own minima or saddles. RPBE has no dispersion term, so can put a state that dispersion binds, as it does a large adsorbed molecule, far too high.", "search": "Each changed surface was searched with the potential PET-MAD-S 1.6, learned from r²SCAN without spin, with D3(BJ) added, in 144 to 480 relaxations from random starts, short hot dynamics, ligands placed anew and hops of anions. Only forms in which every ligand is whole and bonded to the reacting atom, and no other metal atom has moved by over 1.6 Å, were counted. Those counts include a deeper search, from new starts and with more moves of anions, for the surface with 2 NH₂ on its Zr atom and 2 F fewer and the surface without its Zr atom and 4 F. The vacancy was also searched without the limit on moves, which gained 0.1 eV at most. More starts were then made from these states' forms and their relatives' (with other ligands, or more or fewer, on this slab or a like one), and most were first relaxed and ranked with a second learned potential. Such a start led DFT to the given form of [the starting surface], [the surface with 1 NH₂ on its Zr atom and 1 F fewer] and [the surface with 2 NH₂ on its Zr atom and 2 F fewer]. This record's counts and times leave out that ranking, and the starts that weren't kept. Molecules' shapes and spins were searched with the learned potential OrbMol-v2. DFT relaxed the lowest one or few of each, and its own lowest is given. A lower form may exist.", "crystal": "The bulk crystal is ZrF₄ in the space group C2/c, relaxed in r²SCAN+rVV10, with a 3×3×4 mesh of k-points."}, "known_errors": ["This sort missed our check against the temperatures at which chlorosilanes and TiCl₄ begin to etch fluoride powders, which tests only an order. Over 17 cases, the energy of an atom's whole removal from one flat face in r²SCAN+rVV10 put 28 of 38 like pairs (74%) in the measured order, where the mark was 75% and chance gives 50%. Those cases rest on seven slabs, and no other ligand or sort of surface was tested.", "A search with twice the effort and another seed led DFT to a form of one of the changed surfaces over 0.1 eV lower in 11 of 46 repeated cases (by up to 1.33 eV). Those repeats were made without any deeper search. On halides, slabs with 1.5 to 2.1 times the atoms changed 12 cases' energies by 0.076 eV on average (2.1% of their mean size), and by at most 0.22. VASP, on the same structures and where it found the same total moments, changed 26 cases' energies by 0.035 eV on average (1.3% of their mean size), and by at most 0.18. A finer k-mesh changed 24 cases' energies by 0.007 eV on average (0.2% of their mean size), and by at most 0.08.", "With two or more ligands on the atom, one search alone can miss a far lower form. ", "Molecules and crystals passed our check of the changes between like cases, against measured or tabulated enthalpies, which include the vibrations that these energies lack. r²SCAN+rVV10's mean errors, with their shares of the enthalpies' mean size, were 0.17 eV (5%) for 19 sublimations of halides, 0.10 eV (9%) for 13 gaseous dimers and adducts, 0.31 eV (33%) for 9 gas reactions that each exchange two to four F for Cl (half of it from InF₃ alone) and 0.33 eV (35%) for 4 reactions that form gaseous acetylacetonates. In the first two groups its values mostly lie above the enthalpies. On r²SCAN+rVV10's structures the four shares were 4, 8, 50 and 52% in HSE06-D3(BJ); 11, 10, 39 and 46% in rev-vdW-DF2; 43, 42, 41 and 53% in RPBE; 4, 5, 35 and 24% in ωB97M-V.", "Energies are electronic ones, extrapolated to no smearing, with no zero-point, thermal or entropy terms and no spin–orbit coupling. They hold for this slab and coverage, and the slab's size wasn't varied for this case.", "These are differences between minima. No barrier was calculated, nor any decomposition of the ligands, and each gas is the one written molecule, though some would condense or form larger ones."], "values": [{"quantity": "energy to take up the last ligand from its acid", "definition": "[the surface with 1 NH₂ on its Zr atom and 1 F fewer] + NH₃ → [the surface with 2 NH₂ on its Zr atom and 2 F fewer] + HF", "eV": {"r²SCAN+rVV10": 0.85, "HSE06-D3(BJ)": 0.73, "rev-vdW-DF2": 0.8, "RPBE": 0.91, "ωB97M-V": 0.81}, "agreement": "The 4 methods with dispersion agree on the sign, and span 0.12 eV, or 14% of r²SCAN+rVV10's value. RPBE, without dispersion, has the same sign as r²SCAN+rVV10."}, {"quantity": "energy for the atom to leave with its ligands", "definition": "[the surface with 2 NH₂ on its Zr atom and 2 F fewer] → [the surface without its Zr atom and 4 F] + ZrF₂(NH₂)₂", "eV": {"r²SCAN+rVV10": 3.13, "HSE06-D3(BJ)": 2.83, "rev-vdW-DF2": 2.45, "RPBE": 0.72, "ωB97M-V": 3.14}, "agreement": "The 4 methods with dispersion agree on the sign, and span 0.69 eV, or 22% of r²SCAN+rVV10's value. RPBE, without dispersion, has the same sign as r²SCAN+rVV10."}, {"quantity": "energy for the atom to leave as its plain halide", "definition": "[the starting surface] → [the surface without its Zr atom and 4 F] + ZrF₄", "eV": {"r²SCAN+rVV10": 2.1, "HSE06-D3(BJ)": 1.54, "rev-vdW-DF2": 1.21, "RPBE": -0.87, "ωB97M-V": 2.12}, "agreement": "The 4 methods with dispersion agree on the sign, and span 0.91 eV, or 43% of r²SCAN+rVV10's value. RPBE, without dispersion, has the opposite sign to r²SCAN+rVV10."}, {"quantity": "energy of the whole removal from this site", "definition": "[the starting surface] + 2 NH₃ → [the surface without its Zr atom and 4 F] + ZrF₂(NH₂)₂ + 2 HF", "eV": {"r²SCAN+rVV10": 4.65, "HSE06-D3(BJ)": 3.93, "rev-vdW-DF2": 3.68, "RPBE": 1.67, "ωB97M-V": 4.59}, "agreement": "The 4 methods with dispersion agree on the sign, and span 0.97 eV, or 21% of r²SCAN+rVV10's value. RPBE, without dispersion, has the same sign as r²SCAN+rVV10."}, {"quantity": "energy of the whole removal from the bulk crystal", "definition": "[one Zr atom's share of the bulk crystal] + 2 NH₃ → ZrF₂(NH₂)₂ + 2 HF", "eV": {"r²SCAN+rVV10": 5.15, "HSE06-D3(BJ)": 4.68, "rev-vdW-DF2": 4.36, "RPBE": 2.92, "ωB97M-V": 5.09}, "agreement": "The 4 methods with dispersion agree on the sign, and span 0.79 eV, or 15% of r²SCAN+rVV10's value. RPBE, without dispersion, has the same sign as r²SCAN+rVV10."}], "notes": ["HSE06-D3(BJ), rev-vdW-DF2 and above all RPBE put the prepared surface below the rebuilt one, which shifts their values wherever only one side is rebuilt.", "In the search for the surface with 2 NH₂ on its Zr atom and 2 F fewer, the learned potential met a form 1.26 eV below the given one, in which a ligand broke up or bonded to another atom than a metal's, and which DFT didn't calculate. That form was passed over, so the state may be metastable."], "states": {"about": "All of these are r²SCAN+rVV10's, unless a key names another method. An atom's number is its place in the cell, and a bonded neighbour is any atom within about 1.3 times the sum of the covalent radii. A slab's gap and edges are those of the whole thin slab at its k-points, surface states and underside included, so they aren't the material's own. Where a molecule has no bound empty level, its LUMO is a state of its box. The dipole is the whole cell's, and is positive where its positive end is on top. Numbers differ from state to state. Positions are those of the reacting atom, its ligands and their bonded neighbours, or of the atoms around a vacancy, with the vacuum along +z.", "each": [{"state": "the starting surface", "formula": "Zr₃₃F₁₃₂", "other_starts_relaxed_by_dft_lie_higher_by_eV": [0.06], "bonded_neighbours_Å": {"Zr161": "F164 1.88, F146 2.00, F165 2.04, F162 2.07, F141 2.07, F163 2.08"}, "bonds_that_tie_it_to_the_surface_Å": {"Zr161": [2.0, 2.04, 2.07, 2.07, 2.08]}, "bader_charges_e": {"Zr161": 2.88}, "gap_eV": {"r²SCAN+rVV10": 5.35, "HSE06-D3(BJ)": 6.89}, "band_edges_from_the_vacuum_eV": {"r²SCAN+rVV10": {"highest_filled": -10.2, "lowest_empty": -4.84}, "HSE06-D3(BJ)": {"highest_filled": -11.37, "lowest_empty": -4.48}}, "dipole_e_Å": 0.36, "positions_Å": "F141 9.02 8.54 17.37; F146 10.94 7.50 18.76; Zr161 9.47 8.69 19.39; F162 7.69 9.72 19.18; F163 10.50 10.39 18.79; F164 9.75 8.88 21.24; F165 8.31 7.00 19.41"}, {"state": "the surface with 1 NH₂ on its Zr atom and 1 F fewer", "formula": "Zr₃₃NH₂F₁₃₁", "other_starts_relaxed_by_dft_lie_higher_by_eV": [0.16, 0.17, 0.31, 0.32], "bonded_neighbours_Å": {"Zr161": "F163 1.88, F162 1.90, F146 2.09, F164 2.11, F141 2.16, N165 2.33"}, "bonds_that_tie_it_to_the_surface_Å": {"Zr161": [2.09, 2.11, 2.16]}, "ligands'_bonds_to_metal_atoms_Å": ["NH₂: N165–Zr23 2.23, N165–Zr161 2.33"], "rise_from_its_starting_place_Å": 0.41, "bader_charges_e": {"Zr161": 2.81, "N165": -1.34, "sum over the ligands": -0.54}, "gap_eV": {"r²SCAN+rVV10": 4.79, "HSE06-D3(BJ)": 5.98}, "dipole_e_Å": 0.15}, {"state": "the surface with 2 NH₂ on its Zr atom and 2 F fewer", "formula": "Zr₃₃N₂H₄F₁₃₀", "other_starts_relaxed_by_dft_lie_higher_by_eV": [0.06, 0.06, 0.17, 0.32], "bonded_neighbours_Å": {"Zr161": "F163 1.89, F162 1.90, F146 2.09, F141 2.16, N167 2.27, N164 2.37"}, "bonds_that_tie_it_to_the_surface_Å": {"Zr161": [2.09, 2.16]}, "ligands'_bonds_to_metal_atoms_Å": ["NH₂: N164–Zr23 2.20, N164–Zr161 2.37", "NH₂: N167–Zr30 2.27, N167–Zr161 2.27"], "rise_from_its_starting_place_Å": 0.43, "bader_charges_e": {"Zr161": 2.77, "N164": -1.34, "N167": -1.33, "sum over the ligands": -1.1}, "gap_eV": {"r²SCAN+rVV10": 4.12, "HSE06-D3(BJ)": 5.28}, "band_edges_from_the_vacuum_eV": {"r²SCAN+rVV10": {"highest_filled": -8.95, "lowest_empty": -4.82}, "HSE06-D3(BJ)": {"highest_filled": -9.76, "lowest_empty": -4.48}}, "dipole_e_Å": 0.38, "positions_Å": "Zr23 11.17 11.20 17.01; Zr30 7.30 5.80 17.97; F141 8.09 9.53 18.50; F146 10.55 7.70 18.26; Zr161 9.59 8.71 19.82; F162 8.78 9.85 21.10; F163 10.75 7.87 21.05; N164 10.89 10.56 19.10; H165 10.54 11.32 19.69; H166 11.81 10.30 19.48; N167 8.14 6.97 19.73; H168 7.31 7.29 20.24; H169 8.56 6.26 20.33"}, {"state": "NH₃", "formula": "NH₃", "bonded_neighbours_Å": {"H1": "N2 1.01"}, "bader_charges_e": {"H1": 0.35, "N2": -1.05}}, {"state": "HF", "formula": "HF", "bonded_neighbours_Å": {"H1": "F2 0.92"}, "bader_charges_e": {"H1": 0.72, "F2": -0.72}}, {"state": "the surface without its Zr atom and 4 F", "formula": "Zr₃₂F₁₂₈", "other_starts_relaxed_by_dft_lie_higher_by_eV": [0.28], "bonded_neighbours_Å": {"F141": "Zr21 1.88", "F160": "Zr23 1.87", "Zr21": "F141 1.88, F142 1.91, F114 2.12, F111 2.14, F127 2.17, F110 2.21, F128 2.25", "Zr30": "F147 1.87, F128 2.02, F117 2.04, F134 2.04, F139 2.05, F109 2.12", "Zr26": "F148 1.87, F118 2.07, F122 2.08, F120 2.08, F125 2.10, F126 2.15, F121 2.20", "Zr22": "8 F at 2.07 to 2.14"}, "gap_eV": {"r²SCAN+rVV10": 5.56, "HSE06-D3(BJ)": 7.06}, "dipole_e_Å": 0.02, "positions_Å": "Zr21 5.99 9.62 17.95; Zr22 8.85 8.41 15.14; Zr26 12.36 7.21 17.04; Zr30 7.30 5.73 17.91; F141 6.92 10.15 19.50; F160 11.33 11.30 18.92"}, {"state": "ZrF₂(NH₂)₂", "formula": "ZrN₂H₄F₂", "bonded_neighbours_Å": {"Zr1": "F2 1.92, F3 1.92, N7 2.03, N4 2.03"}, "bader_charges_e": {"Zr1": 2.6, "F2": -0.72, "F3": -0.72, "N4": -1.34, "N7": -1.34}, "homo_lumo_gap_eV": {"r²SCAN+rVV10": 5.22, "HSE06-D3(BJ)": 6.28}, "positions_Å": "Zr1 8.80 7.83 7.24; F2 9.06 9.26 5.99; F3 9.34 6.14 6.49; N4 9.94 8.20 8.89; H5 10.94 8.31 8.89; H6 9.61 8.31 9.84; N7 6.88 7.75 7.88; H8 6.23 8.53 7.89; H9 6.37 6.92 8.13"}, {"state": "ZrF₄", "formula": "ZrF₄", "bonded_neighbours_Å": {"Zr1": "F5 1.90, F3 1.90, F2 1.90, F4 1.90"}, "bader_charges_e": {"Zr1": 2.75, "F5": -0.69}}]}, "run_times": ["r²SCAN+rVV10 relaxation in our DFT code, with the learned potential PET-MAD choosing the steps, 16 runs (160 to 169 atoms): 61 to 269 s each on 16 vCPUs (AMD EPYC, AMD EPYC 9755, Intel Xeon, Intel Xeon 6975P-C).", "r²SCAN+rVV10 single point in our DFT code, with a search for lower electronic states, 16 runs (160 to 169 atoms): 142 to 587 s each on 16 vCPUs (AMD EPYC, AMD EPYC 9755, Intel Xeon, Intel Xeon 6975P-C, Intel Xeon Platinum 8259CL, Intel Xeon Platinum 8488C).", "search for low forms with the learned potential PET-MAD and D3(BJ), 7 runs (160 to 169 atoms): 2,323 to 4,687 s each on 16 vCPUs (AMD EPYC, Intel Xeon).", "search for low forms with the learned potential PET-MAD and D3(BJ) (165 atoms): 3,458 s on 32 vCPUs (AMD EPYC).", "rev-vdW-DF2 single point in our DFT code, with a search for lower electronic states, 5 runs (160 to 169 atoms): 96 to 273 s each on 16 vCPUs (AMD EPYC, AMD EPYC 9755).", "RPBE single point in our DFT code, with a search for lower electronic states, 5 runs (160 to 169 atoms): 77 to 185 s each on 16 vCPUs (AMD EPYC, AMD EPYC 9755).", "HSE06-D3(BJ) single point in our DFT code, with a search for lower electronic states, 3 runs (165 to 169 atoms): 23 to 30 s each on one H100.", "ωB97M-V single point in our DFT code, with a search for lower electronic states, 3 runs (165 to 169 atoms): 79 to 83 s each on one H100.", "search for a molecule's low forms with the learned potential OrbMol-v2, 4 runs (2 to 9 atoms): 13 to 19 s each on 8 vCPUs (AMD EPYC, Intel Xeon).", "r²SCAN+rVV10 relaxation of a molecule in our DFT code, with the learned potential OrbMol-v2 choosing the steps, 4 runs (2 to 9 atoms): 12 to 175 s each on 16 vCPUs (AMD EPYC, Intel Xeon).", "r²SCAN+rVV10 single point of a molecule in our DFT code, with a search for lower electronic states, 4 runs (2 to 9 atoms): 32 to 150 s each on 8 vCPUs (AMD EPYC, Intel Xeon).", "rev-vdW-DF2 single point of a molecule in our DFT code, with a search for lower electronic states, 4 runs (2 to 9 atoms): 18 to 67 s each on 8 vCPUs (AMD EPYC, Intel Xeon).", "RPBE single point of a molecule in our DFT code, with a search for lower electronic states, 4 runs (2 to 9 atoms): 9 to 36 s each on 8 vCPUs (AMD EPYC, Intel Xeon).", "HSE06-D3(BJ) single point of a molecule in our DFT code, with a search for lower electronic states, 2 runs (2 to 4 atoms): 19 to 54 s each on 8 vCPUs (AMD EPYC, Intel Xeon).", "ωB97M-V single point of a molecule in our DFT code, with a search for lower electronic states, 2 runs (2 to 4 atoms): 66 to 191 s each on 8 vCPUs (AMD EPYC, Intel Xeon).", "HSE06-D3(BJ) single point in our DFT code, with a search for lower electronic states, 2 runs (160 atoms): 21 to 22 s each on one H200.", "ωB97M-V single point in our DFT code, with a search for lower electronic states, 2 runs (160 atoms): 59 to 61 s each on one H200.", "HSE06-D3(BJ) single point of a molecule in our DFT code, with a search for lower electronic states (9 atoms): 42 s on 16 vCPUs (Intel Xeon).", "ωB97M-V single point of a molecule in our DFT code, with a search for lower electronic states (9 atoms): 202 s on 16 vCPUs (AMD EPYC).", "HSE06-D3(BJ) single point of a molecule in our DFT code, with a search for lower electronic states (5 atoms): 12 s on one H200.", "ωB97M-V single point of a molecule in our DFT code, with a search for lower electronic states (5 atoms): 14 s on one H200.", "r²SCAN+rVV10 single point of the bulk crystal in our DFT code, with a search for lower electronic states (30 atoms): 18 s on 16 vCPUs (AMD EPYC).", "rev-vdW-DF2 single point of the bulk crystal in our DFT code, with a search for lower electronic states (30 atoms): 11 s on 16 vCPUs (AMD EPYC).", "RPBE single point of the bulk crystal in our DFT code, with a search for lower electronic states (30 atoms): 10 s on 16 vCPUs (AMD EPYC).", "HSE06-D3(BJ) single point of the bulk crystal in our DFT code, with a search for lower electronic states (30 atoms): 23 s on one H200.", "ωB97M-V single point of the bulk crystal in our DFT code, with a search for lower electronic states (30 atoms): 36 s on one H200."]}